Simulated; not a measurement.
{"formula": "InGa2NpCl6", "space_group": "R3", "property": "effective masses", "method": {"name": "r²SCAN+rVV10 without spin–orbit coupling or phonons, as the bare bands' conductivity masses, averaged over each edge's carriers at 300 K", "program": "The DFT code and BoltzTraP2 26.3.1"}, "notes": ["A carrier's mass is the harmonic mean over directions.", "The distance to the next band is the least at one k-point, among the states within 0.1 eV of the edge.", "A density-of-states mass is that of one band with both spins which would hold as many carriers.", "The moments are held in their order, which a real crystal may have lost at 300 K. Another order, even of nearly the same energy, can halve or double a heavy mass.", "Values are capped at 50 mₑ. A heavier mass is only rough, and the interpolation's noise can make it far too light.", "In reality an actinide's 5f bands are much changed by spin–orbit coupling and by correlation, which are left out, so the figures for any edge that is made of them are only a rough guide.", "Coordinates of k are in the reciprocal axes of the conventional cell.", "The remaining notes are on the crystal's structure and ground state.", "A partly filled 5f shell has several states in r²SCAN, and a calculation can end in one that is up to 0.1 eV per atom above the lowest, with another gap and another ranking of the magnetic orders.", "The ground state's moments on neptunium are the spins alone, without the orbital moments that spin–orbit coupling brings. The real moments on neptunium, and their order, may be quite different, or they may vanish.", "r²SCAN puts the filled 5f levels of neptunium too high and the empty ones too low, so the real gap may be much wider than r²SCAN's, as it was by 1.5 to 2 eV in our tests of three dioxides.", "r²SCAN+rVV10 can choose the wrong magnetic order, or give one to a crystal that really has none."], "caution": "Some of these results are doubtful; see the notes after them.", "structure": {"cell": {"a": 7.788, "c": 16.52}, "sites": [["In", "3a", 0, 0, 0], ["Ga", "3a", 0, 0, 0.2517], ["Ga", "3a", 0, 0, 0.7737], ["Np", "3a", 0, 0, 0.5413], ["Cl", "9b", 0.0623, 0.7494, 0.14], ["Cl", "9b", 0.09, 0.403, 0.3254]], "relaxed_in": "r²SCAN+rVV10", "starting_structure": "a calculated one from the Alexandria database"}, "values": {"electron_mass_mₑ": 28, "electron_masses_by_direction_mₑ": {"in the ab plane": "over 50", "along c": 14}, "electron_density_of_states_mass_mₑ": 15, "effective_density_of_conduction_states_at_300_K_per_cm3": 1.5e+21, "conduction_bottom_at": "zone-boundary point k = (0, 0.5, 1)", "distance_to_the_next_conduction_band_of_its_spin_eV": 0.07, "distance_to_the_conduction_bottom_of_the_other_spin_eV": 0.42, "hole_mass_mₑ": 25, "hole_masses_by_direction_mₑ": {"in the ab plane": "over 50", "along c": 11}, "hole_density_of_states_mass_mₑ": 9.7, "effective_density_of_valence_states_at_300_K_per_cm3": 7.6e+20, "valence_top_at": "zone-boundary point k = (0, 0, 1.5)", "distance_to_the_next_valence_band_of_its_spin_eV": 0.1, "distance_to_the_valence_top_of_the_other_spin_eV": 1.0}, "ground_state": {"method": "r²SCAN+rVV10", "program": "dft", "energy_above_hull_meV_per_atom": 168, "magnetic_order": "ferromagnetic", "kind_of_order_is_decided_in_this_method": false}, "notes_on_the_results": {"notes": ["Electrons, whose edge lies at the zone-boundary point k = (0, 0.5, 1): 51 mₑ in the ab plane and 14.3 along c, with a harmonic mean of 27.6. Their density-of-states mass, that of one band with both spins which would hold as many carriers as all their valleys do, is 15.2 mₑ. At the edge's own wavevector, the next band of its spin lies 0.12 eV higher. Among the states within 0.1 eV of the edge, that vertical distance falls to about 0.07 eV. The other spin's edge lies about 0.42 eV higher.", "Holes, whose edge lies at the zone-boundary point k = (0, 0, 1.5): 75 mₑ in the ab plane and 10.6 along c, with a harmonic mean of 24.8. Their density-of-states mass, that of one band with both spins which would hold as many carriers as all their valleys do, is 9.71 mₑ. At the edge's own wavevector, the next band of its spin lies 0.19 eV lower. Among the states within 0.1 eV of the edge, that vertical distance falls to about 0.10 eV. The other spin's edge lies about 1.00 eV lower.", "The gap of these bands, 1.87 eV, is well under HSE06's, 3.32, so their edges may be other states than the real ones, or have other shapes.", "The remaining notes are on the crystal's structure and ground state.", "The crystal's relaxation moved far from the starting structure.", "The magnetic order is undecided, since the lowest states are too close to rank with confidence.", "The magnetic order is in doubt, since the runs that ranked the orders may have filled the orbitals differently."], "on_the_method": {"known_error": "We have no test on magnets or on bands as narrow as its electrons' and holes', whose masses depend strongly on the functional, and whose real carriers often hop as small polarons."}}, "run_times": {"this_property": ["r²SCAN+rVV10 single point with band energies, 4 runs (10 atoms, 162 k-points, spin-polarised): from 72 s (bands at 30 k-points) to 3.8 min (bands at 320 k-points) on 16 vCPUs (Intel Xeon), summing to 9.8 min.", "BoltzTraP2, band interpolation and Boltzmann transport (10 atoms, 9 bands, 211 irreducible k-points): 6 s on 4 vCPUs (AMD EPYC).", "Together these used 2.6 vCPU-hours."]}}